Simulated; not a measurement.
{"formula": "Na4SmDy3S8", "space_group": "R-3m", "property": "refractive index and optical absorption", "method": {"name": "r²SCAN by independent particles, moved to HSE06's gap, without excitons, local fields, phonons or spin–orbit coupling", "program": "our DFT code", "known_error": "We have no test with 4f electrons held in the core, and in our tests on 54 other crystals with direct gaps over 1.2 eV, it missed the refractive index measured below the gap by 3% on average."}, "notes": ["The 4f electrons of Sm and Dy are held in the core, so every transition from or to them is missing, and the real crystal can absorb light below these onsets.", "The onsets share the error of HSE06's gap. In our tests on six semiconductors with 4f electrons in the core, HSE06's gap was narrower than the measured one, mostly an edge of absorption, by 0.35 eV on average and by up to 0.6.", "The remaining notes are on the crystal's structure and ground state.", "Sm and Dy are calculated as trivalent, with their 4f electrons held in the core, so those moments and levels are left out. Their PAW files are pslibrary's, regenerated with an added f projector that was set by agreement with VASP.", "Sm's empty 4f level may really lie below the conduction band, and narrow the gap.", "The gap in r²SCAN is usually too narrow, unless a real 4f level lies inside it."], "values": {"refractive_index_at_long_wavelengths": 2.22, "electronic_permittivity": 4.95, "refractive_index_at_589_nm": 2.33, "refractive_index_at_589_nm_by_polarisation": {"across c": 2.38, "along c": 2.23}, "birefringence_at_long_wavelengths": 0.118, "birefringence_at_589_nm": 0.147, "abbe_number": 15, "onset_of_direct_absorption_at_1_per_μm_eV": 3.9, "onset_above_band_gap_eV": 0.73, "onset_of_direct_absorption_at_10_per_μm_eV": 3.98, "direct_absorption_at_589_nm_per_μm": 0, "efficiency_of_an_ideal_solar_cell_0.5_μm_thick_by_direct_absorption_percent": 0.3}, "structure": {"cell": {"a": 7.987, "c": 19.86}, "sites": [["Na", "3a", 0, 0, 0], ["Na", "9e", 0.5, 0, 0], ["Sm", "3b", 0, 0, 0.5], ["Dy", "9d", 0.5, 0, 0.5], ["S", "6c", 0, 0, 0.2425], ["S", "18h", 0.1642, 0.8358, 0.09]], "relaxed_in": "r²SCAN", "starting_structure": "a calculated one from the Alexandria database"}, "ground_state": {"method": "r²SCAN", "program": "our DFT code", "energy_above_hull_meV_per_atom": 2, "magnetic_order_without_4f_moments": "none"}, "notes_on_the_results": {"notes": ["Every transition is moved up by 0.54 eV, which makes the least direct gap 3.16 eV, as in HSE06. That is also its band gap. The calculated cell is nearly 4 copies of a smaller one, whose bands it folds together, so the least direct gap here may be an indirect gap of that smaller cell.", "The transition across r²SCAN's least direct gap, at Γ in this cell's folded zone, is weak: its Kane energy 2|p|²/m is 0.01 eV, as a mean over polarisations (0.01 across c and 0.00 along c). Several states lie at each end, and the Kane energy is summed over those at one end. The first transition at that point whose mean Kane energy is 1 eV or more lies 0.75 eV higher.", "Direct absorption that is under 1 per μm, but can still matter in a thick piece, begins at the least direct gap of 3.16 eV.", "The polarisations' onsets lie close together: their spread, from where one reaches 1 per μm to where all do, is 0.03 eV.", "Up to 10 eV, the mean ε₂, smoothed by 0.1 eV, has peaks of 8.5 at 4.6 eV and 9.6 at 7.2 eV.", "Sunlight (AM1.5G) offers 1.2 mA/cm² above the band gap of 3.16 eV, of which a film 500 nm thick on a mirror, with no reflection at its front, absorbs 0.1. With only the radiative loss of a perfect absorber with that gap, a film's efficiency would be 0.3%."]}, "run_times": {"this_property": ["Our DFT code, HSE06 single point with band energies (16 atoms, 3×3×3 k-mesh, bands at 3 k-points): 98 s on 16 vCPUs (Intel Xeon).", "Our DFT code, r²SCAN single point with independent-particle optics (16 atoms, 4×4×4 k-mesh, 153 bands, k·p interpolation between the k-points): 2.2 min on 4 vCPUs (Intel Xeon).", "Our DFT code, r²SCAN single point with independent-particle optics (16 atoms, 4×4×4 k-mesh, 1 k-point for the optics, 51 empty bands): 28 s on 4 vCPUs (Intel Xeon).", "Together these used 37 vCPU-minutes."]}}